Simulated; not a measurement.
{"formula": "Hf2Te3", "space_group": "C2/m", "property": "plasma frequency and Fermi velocity", "method": {"name": "r²SCAN+rVV10", "program": "The DFT code and BoltzTraP2 26.3.1", "known_error": "In our tests on 28 metals, its plasma frequencies missed the measured ones by 13% in the median and were mostly too high, most of all in the magnets Fe and FeSn, at 1.7 and 2.6 times the measured."}, "notes": ["BoltzTraP2 interpolated the bands from 4912 irreducible k-points. The sums over the Fermi surface are at 300 K, without spin–orbit coupling. The plasma frequency is Drude's, unscreened. All electrons are taken to have one mean free path λ, which isn't calculated. Correlations that make electrons heavier are left out."], "values": {"plasma_frequency_eV": 1.37, "rms_fermi_velocity_1e5_m_per_s": 2.22, "resistivity_times_mean_free_path_1e-16_ohm_m2": 63.7, "lowest_plasma_frequency_eV": 1.05, "highest_plasma_frequency_eV": 1.55, "resistivity_times_mean_free_path_along_best_axis_1e-16_ohm_m2": 52.3, "resistivity_times_mean_free_path_along_worst_axis_1e-16_ohm_m2": 101}, "structure": {"cell": {"a": 14.911, "b": 4.023, "c": 10.813, "beta": 122.13}, "sites": [["Hf", "4i", 0.1489, 0, 0.3566], ["Hf", "4i", 0.2494, 0, 0.1474], ["Te", "4i", 0.1023, 0, 0.8319], ["Te", "4i", 0.37, 0, 0.4663], ["Te", "4i", 0.3836, 0, 0.8483]], "relaxed_in": "r²SCAN+rVV10", "starting_structure": "a calculated one from the Alexandria database"}, "ground_state": {"method": "r²SCAN+rVV10", "program": "dft", "energy_above_hull_meV_per_atom": 48, "magnetic_order": "none"}, "notes_on_the_results": {"notes": ["The plasma frequency is 1.55 eV along b, 1.47 at 13° from the normal to the ab plane and 1.05 at 13° from a, with a root mean square of 1.37. On their own k-mesh, these sums have 0.40 states per eV and atom at the Fermi level.", "The resistivity times λ is 52.3 × 10⁻¹⁶ Ω m² at 14° from c, 55.3 along b and 101 at 14° from the normal to the bc plane, with a harmonic mean of 63.7.", "The remaining notes are on the crystal's structure and ground state.", "Another structure of this formula, one from the Materials Project in space group R-3, lies 37 meV per atom below the crystal."]}, "run_times": {"this_property": ["r²SCAN+rVV10 single point with band energies, 11 runs (10 atoms, 180 k-points): from 8 s (bands at 85 k-points) to 1.9 min (bands at 1,637 k-points) on 16 vCPUs, summing to 11 min.", "BoltzTraP2, band interpolation and Boltzmann transport, 4 runs (10 atoms, 5 bands): from 2 s (221 irreducible k-points) to 10 s (1,667 irreducible k-points) on 4 vCPUs (AMD EPYC), summing to 18 s.", "BoltzTraP2, band interpolation and Boltzmann transport (10 atoms, 5 bands, 4,912 irreducible k-points): 50 s on 32 vCPUs (AMD EPYC).", "Together these used 3.5 vCPU-hours."]}}